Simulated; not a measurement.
{"formula": "SnGe2Te3", "space_group": "Immm", "property": "plasma frequency and Fermi velocity", "method": {"name": "r²SCAN+rVV10", "program": "The DFT code and BoltzTraP2 26.3.1", "known_error": "In our tests on 28 metals, its plasma frequencies missed the measured ones by 13% in the median and were mostly too high, most of all in the magnets Fe and FeSn, at 1.7 and 2.6 times the measured."}, "caution": "Some of these results are doubtful; see the notes after them.", "values": {"plasma_frequency_eV": null, "rms_fermi_velocity_1e5_m_per_s": null, "resistivity_times_mean_free_path_1e-16_ohm_m2": null}, "structure": {"cell": {"a": 4.287, "b": 6.089, "c": 12.898}, "sites": [["Sn", "2a", 0, 0, 0], ["Ge", "4i", 0, 0, 0.3347], ["Te", "2d", 0.5, 0, 0.5], ["Te", "4j", 0.5, 0, 0.1762]], "relaxed_in": "r²SCAN+rVV10", "starting_structure": "a calculated one from the Alexandria database"}, "ground_state": {"method": "r²SCAN+rVV10", "program": "dft", "energy_above_hull_meV_per_atom": 47, "magnetic_order": "none"}, "notes_on_the_results": {"notes": ["The sums over the Fermi surface are at 300 K, without spin–orbit coupling. The plasma frequency is Drude's, unscreened. All electrons are taken to have one mean free path λ, which isn't calculated. Correlations that make electrons heavier are left out. The figures below failed a check, so they are only a guide, and aren't given as values.", "The plasma frequency is 0.23 eV along b, 0.21 along c and 0.18 along a, with a root mean square of 0.21. The root-mean-square velocity is 5.01 × 10⁵ m/s. On their own k-mesh, these sums have 0.002 states per eV and atom at the Fermi level.", "The resistivity times λ is 5100 × 10⁻¹⁶ Ω m² along b, 7000 along c and 8900 along a, with a harmonic mean of 6700. A product of over 999 isn't given as a value, since it is only rough, and the k-mesh's noise can make it far too low.", "With under 0.02 states per eV and atom at the Fermi level the sums are unsure, since the k-meshes may miss or misjudge such small pockets of carriers. The valence and conduction bands overlap by next to nothing, if at all, so the number of carriers depends strongly on the temperature.", "These figures aren't settled: between the two densest k-meshes that were used, the lowest, the middle and the highest plasma frequency differ by 0.03, 0.03 and 0.02 eV, and their root mean square by 12%.", "A plasma frequency under 0.2 eV may be mostly the k-mesh's noise.", "These figures fail our check of the slopes at some points, where the interpolated ones are about 21% too shallow.", "The remaining notes are on the crystal's structure and ground state.", "Another structure of this formula, one from OQMD in space group P-3m1, lies 7 meV per atom below the crystal.", "The ground state's bands, in r²SCAN+rVV10, touch or overlap only slightly, and that functional can close a real gap."]}, "run_times": {"this_property": ["r²SCAN+rVV10 single point with band energies (6 atoms, 135 k-points, bands at 93 k-points): 14 s on 4 vCPUs (AMD EPYC).", "r²SCAN+rVV10 single point with band energies, 15 runs (6 atoms, 135 k-points): from 7 s (bands at 192 k-points) to 28 s (bands at 2,154 k-points) on 16 vCPUs, summing to 4.2 min.", "BoltzTraP2, band interpolation and Boltzmann transport, 4 runs (6 atoms): from 3 s (4 bands, 93 irreducible k-points) to 14 s (5 bands, 1,331 irreducible k-points) on 4 vCPUs (AMD EPYC), summing to 28 s.", "BoltzTraP2, band interpolation and Boltzmann transport, 2 runs (6 atoms, 5 bands): 64 s (4,063 irreducible k-points) and 6.8 min (10,774 irreducible k-points) on 32 vCPUs (AMD EPYC).", "Together these used 5.4 vCPU-hours."]}}